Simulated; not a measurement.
{"formula": "LaYNi2Si4", "space_group": "Amm2", "property": "orbital make-up of the electronic states", "method": {"name": "r²SCAN, with Löwdin's projections of the states", "program": "our DFT code", "known_error": "In our tests on 61 crystals, our DFT code and VASP agreed within 0.05 eV on a centre and 1 point on a share nine times in ten, but another choice of orbitals often changes a share by 10 to 60% of itself, and typically moves a centre by 0.1 eV, or by 0.3 for an early metal's d and 0.7 for a metal's p."}, "notes": ["Our DFT code projects the states on free atoms' orbitals, made orthogonal by Löwdin's method, and our own script averages over energy, so counts and shares are approximate.", "A shell's centre is the mean energy of the middle 80% of its filled states, over all its element's atoms, and its marks are the means around their 10% and 90% points. Its count includes its share of the bonds, so a formally empty shell has one too.", "Energies are from the Fermi level, and states are counted down to −12 eV, or −17 for La 5d, Y 4d and Si 3p. A shell may have gaps between its marks, so its centre is a mean and needn't be a level. Weight in a distant band can pull a mark far out, and the centre too.", "Densities of states are of both spins, and are converged to about 5%, except beside narrow peaks and in dips. Those at the Fermi level are averaged over about 0.1 eV, so beside a steep edge they take in its tail.", "The rest of the states lies in shells that aren't named, such as most elements' outer s, or in no orbital, as between the atoms. Most metals' empty p shells aren't projected on, so their neighbours' counts and shares take in part of that weight.", "The d shells of La and Y are wide enough to take in part of the neighbours' states, so their weight in the filled states and at the Fermi level can be too high.", "The f shell of La is empty in the free atom, so its count is mixed in from other states, and its weight in the filled states and at the Fermi level depends much on the projection."], "structure": {"cell": {"a": 4.027, "b": 4.108, "c": 16.505}, "sites": [["La", "2a", 0, 0, 0], ["Y", "2b", 0.5, 0, 0.2147], ["Ni", "2a", 0, 0, 0.7858], ["Ni", "2b", 0.5, 0, 0.4249], ["Si", "2a", 0, 0, 0.354], ["Si", "2a", 0, 0, 0.6496], ["Si", "2b", 0.5, 0, 0.5688], ["Si", "2b", 0.5, 0, 0.8542]], "relaxed_in": "r²SCAN", "starting_structure": "a calculated one from the Open Quantum Materials Database"}, "values": {"filled_shells": {"La 5d": {"electrons_per_atom": 2.5, "centre_eV": -2.9, "lower_mark_eV": -8.3, "upper_mark_eV": -0.5}, "La 4f": {"electrons_per_atom": 0.2, "centre_eV": -1.97, "lower_mark_eV": -5.7, "upper_mark_eV": -0.2}, "Y 4d": {"electrons_per_atom": 2.2, "centre_eV": -2.82, "lower_mark_eV": -8.2, "upper_mark_eV": -0.5}, "Ni 3d": {"electrons_per_atom": 8.9, "centre_eV": -2.51, "lower_mark_eV": -4.0, "upper_mark_eV": -1.3}, "Si 3p": {"electrons_per_atom": 2.9, "centre_eV": -3.55, "lower_mark_eV": -7.8, "upper_mark_eV": -1.0}}, "states_at_the_fermi_level_per_eV_per_atom": 0.36, "mean_states_per_eV_per_atom_in_ranges_from_the_fermi_level": {"−1.5 to 0 eV": 0.56, "−0.3 to 0 eV": 0.4, "0 to 0.3 eV": 0.35, "0 to 1.5 eV": 0.31}, "shares_at_the_fermi_level_percent": {"Si 3p": 29, "Ni 3d": 24, "La 5d": 16, "Y 4d": 16, "La 4f": 3, "the rest": 12}, "states_at_the_fermi_level_per_eV_per_atom_of_its_element": {"La 5d": 0.47, "La 4f": 0.082, "Y 4d": 0.46, "Ni 3d": 0.35, "Si 3p": 0.21}}, "ground_state": {"method": "r²SCAN", "program": "our DFT code", "energy_above_hull_meV_per_atom": 8, "magnetic_order": "none"}, "notes_on_the_results": {"notes": ["Within 1.5 eV of the Fermi level the density of states, per eV and atom and averaged over about 0.1 eV, is highest (0.81) at the lower end of that range. Within 1.5 eV of the Fermi level it is lowest (0.20) at +0.55 eV."]}, "run_times": {"this_property": ["Our DFT code, r²SCAN single point with density of states (8 atoms, 9×9×9 k-mesh, 4,624-point k-mesh for the density of states): 39 s on 16 vCPUs (AMD EPYC)."]}}